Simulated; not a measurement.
{"formula": "Mg6RhPd2", "space_group": "P-3m1", "property": "relaxed structure and formation energy", "method": {"name": "r²SCAN", "program": "dft", "known_error": "On alloys and other crystals with few anions or none in our tests, it missed measured formation enthalpies by 0.05 eV per atom and volumes by 1.5% on average. Its competing phases and elements may have used any of our builds. Put on one zero, their energies agreed within 0.13 meV per atom in nine of ten, but about one magnetic run in fifty ended in another state."}, "notes": ["A learned potential took the relaxation's first steps, and DFT finished it. No distortion of lower symmetry was looked for, except any that an order of spins or orbitals brings, so the crystal may be unstable against one.", "The hull is built from a list of measured and predicted phases of these elements, in the same method. Most of those were relaxed by a learned potential and then loosely by DFT, which in a few left the potential's cell as it was.", "In our tests the cohesive energies of 22 transition metals missed by 0.4 eV per atom on average, and a compound carries its elements' errors in proportion.", "The states at the Fermi level are averaged over about 0.1 eV.", "A label such as Mg1 counts that element's sites, in the structure's order.", "The formation energy is relative to hcp Mg, fcc Rh and fcc Pd (ferromagnetic in r²SCAN, unlike the real metal; the moments lower that metal by about 10 meV per Pd atom).", "Our list of phases has no other structure of this formula, so none was compared."], "values": {"formation_energy_eV_per_atom": -0.444, "energy_above_hull_meV_per_atom": 51, "cohesive_energy_eV_per_atom": 3.1, "band_gap_eV": 0.0, "states_at_fermi_level_per_eV_per_atom": 0.41, "unenhanced_sommerfeld_coefficient_mJ_per_K2_per_mol_of_atoms": 0.96, "density_g_per_cm3": 4.98, "volume_Å3_per_atom": 17.11, "magnetic_order": "none", "dimensions_of_bonding": 3, "is_polar": false, "nearest_neighbours_Å": {"Mg–Rh": 2.55, "Mg–Pd": 2.69}, "neighbours": {"Mg1": "1 Rh at 2.55 Å, 3 Pd at 2.69 Å and 6 Mg (3 at 2.89 and 3 at 3.19 Å)", "Mg2": "3 Rh at 2.74 Å, 4 Pd (1 at 2.77 and 3 at 2.93 Å) and 7 Mg (1 at 2.99, 3 at 3.03 and 3 at 3.19 Å)", "Mg3": "4 Pd (1 at 2.77 and 3 at 3.14 Å) and 7 Mg (3 at 2.84, 3 at 2.89 and 1 at 2.99 Å)", "Rh": "8 Mg (2 at 2.55 and 6 at 2.74 Å) [cube]", "Pd": "11 Mg at 2.69 to 3.14 Å"}, "shortest_distances_of_other_pairs_Å": {"Rh–Pd": 3.33}, "lowest_mixture_of_other_formulas": [{"formula": "Mg2Pd", "space_group": "Fd-3m", "share_of_atoms": 0.667, "formation_energy_eV_per_atom": -0.528, "structure_is_from": "the Materials Project"}, {"formula": "Mg2Rh", "space_group": "I4/mmm", "share_of_atoms": 0.333, "formation_energy_eV_per_atom": -0.429, "structure_is_from": "the Materials Project"}], "energy_above_that_mixture_meV_per_atom": 51}, "structure": {"cell": {"a": 4.567, "c": 8.527}, "sites": [["Mg", "2c", 0, 0, 0.2985], ["Mg", "2d", "1/3", "2/3", 0.087], ["Mg", "2d", "1/3", "2/3", 0.4376], ["Rh", "1a", 0, 0, 0], ["Pd", "2d", "1/3", "2/3", 0.7622]], "relaxed_in": "r²SCAN", "before_relaxation": {"source": "a calculated one from the Alexandria database", "space_group": "P-3m1", "cell": {"a": 4.59, "c": 8.648}, "sites": [["Mg", "2c", 0, 0, 0.2973], ["Mg", "2d", "1/3", "2/3", 0.0863], ["Mg", "2d", "1/3", "2/3", 0.4369], ["Rh", "1a", 0, 0, 0], ["Pd", "2d", "1/3", "2/3", 0.7588]]}}, "notes_on_the_results": {"notes": ["No lower state came from starting with parallel or opposed spins."]}, "run_times": {"relaxation_and_ground_state": ["The learned potential PET-MAD, first guess at the structure, which DFT may not use (9 atoms): 9 s on 4 vCPUs (Intel Xeon).", "r²SCAN single point, 7 runs (9 atoms): from 8 s (75 k-points, spin-polarised) to 14 s (726 k-points) on 4 vCPUs, summing to 72 s.", "r²SCAN single point, 3 runs (18 atoms, 128 k-points, spin-polarised, light settings): 11 to 17 s each on 16 vCPUs (AMD EPYC), summing to 44 s.", "r²SCAN relaxation (9 atoms, 320 k-points, 4 steps): 8 s on 16 vCPUs (AMD EPYC).", "r²SCAN single point with band energies (9 atoms, 375 k-points, bands at 208 k-points): 9 s on 16 vCPUs (AMD EPYC).", "Together these used 22 vCPU-minutes."]}}